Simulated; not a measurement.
{"series": "Capture at the (+1/0) level of Mg_Zn in wurtzite ZnO, alone and with a neighbouring defect", "what_changes": "the neighbour", "about": "These values are gathered from the members' own records, and the series may have further members that aren't given here. A pair of members is compared in the methods that have both. The methods disagree on it if two put it in opposite orders, each by more than any stated margin, and it's otherwise too close to tell if one is within that margin. Signs are counted likewise. A percentage is null where the mean size is within the margin. Agreement between methods doesn't show that they're right.", "quantities": [{"quantity": "the level above the valence band, in eV", "methods_and_checks": ["DFT, in supercells of 120 to 224 sites, with the screened hybrid HSE06, r²SCAN with 1/ε∞ of exact exchange (DD-r²SCAN), the middle-range hybrid HISS and plain r²SCAN. Each has its own band edges and its own curves, along the line between the two charges' minima. A small v is a vacancy. HSE06's levels passed their lab check, missing 55 measured ones, mostly in Si, Ge and GaN, by 0.13 eV on average (10% of the gap), while HISS's and r²SCAN's failed it. HSE06's differences within a host missed by 0.14 eV, nearly their own mean size, its only three in oxides were about 0.4 eV too shallow, and no gate oxide or silicon nitride was checked."], "members": [{"member": "Mg_Zn–v_O", "note": "+1 is never the stable charge. Its own record has further notes.", "HISS": 2.16, "r²SCAN": 0.54}, {"member": "Mg_Zn–v_Zn", "note": "Its own record has further notes. It's outside the gap in r²SCAN.", "DD-r²SCAN": 0.86, "HISS": 0.87}, {"member": "Mg_Zn–N_O", "note": "+1 is never the stable charge. Its own record has further notes.", "DD-r²SCAN": 0.72, "HISS": 0.76}, {"member": "Cu_Zn–Mg_Zn", "note": "Its own record has further notes.", "DD-r²SCAN": 0.55, "HISS": 0.26, "r²SCAN": 0.02}, {"member": "Ag_Zn–Mg_Zn", "note": "It's outside the gap in r²SCAN.", "r²SCAN": -0.14}]}, {"quantity": "the mean of the two charges' relaxation energies, in eV", "methods_and_checks": ["DFT, in supercells of 120 to 224 sites, with the screened hybrid HSE06, r²SCAN with 1/ε∞ of exact exchange (DD-r²SCAN), the middle-range hybrid HISS and plain r²SCAN. Each has its own band edges and its own curves, along the line between the two charges' minima. A small v is a vacancy. These missed their lab check: 20 in HSE06, mostly in GaN, were too large by 0.17 eV on average (53% of their mean), as an offset and not a factor, though changes within a host were good to 28%."], "members": [{"member": "Mg_Zn–v_O", "note": "+1 is never the stable charge. Its own record has further notes. r²SCAN's rests on an extended curve.", "HISS": 1.25, "r²SCAN": 0.91}, {"member": "Mg_Zn–v_Zn", "note": "Its own record has further notes.", "DD-r²SCAN": 0.84, "HISS": 1.01, "r²SCAN": 0.23}, {"member": "Mg_Zn–N_O", "note": "+1 is never the stable charge. Its own record has further notes. HSE06's and DD-r²SCAN's rest on an extended curve.", "DD-r²SCAN": 0.91, "HISS": 1.11}, {"member": "Cu_Zn–Mg_Zn", "note": "Its own record has further notes. HSE06's, DD-r²SCAN's, HISS's and r²SCAN's rest on an extended curve.", "DD-r²SCAN": 0.77, "HISS": 0.82, "r²SCAN": 0.39}, {"member": "Ag_Zn–Mg_Zn", "note": "r²SCAN's rests on an extended curve.", "r²SCAN": 0.28}]}, {"quantity": "the classical barrier to capturing an electron, in eV, where the level is in the gap and the curves give one under 2.5", "methods_and_checks": ["DFT, in supercells of 120 to 224 sites, with the screened hybrid HSE06, r²SCAN with 1/ε∞ of exact exchange (DD-r²SCAN), the middle-range hybrid HISS and plain r²SCAN. Each has its own band edges and its own curves, along the line between the two charges' minima. A small v is a vacancy. These missed their lab check: half of 16 in HSE06 were 0.12 to 2.3 eV where the measured activation energy is under 0.09, so a high one doesn't show that the real capture is slow."], "members": [{"member": "Mg_Zn–v_O", "note": "+1 is never the stable charge. Its own record has further notes. HISS's rests on an extended curve.", "HISS": 0.0, "r²SCAN": 0.02}, {"member": "Mg_Zn–v_Zn", "note": "Its own record has further notes. HSE06's is not found, as the level stops moving. DD-r²SCAN's and HISS's rest on an extended curve. In HSE06 the carrier moves to other atoms on the way to the conduction band, and the curves follow it."}, {"member": "Mg_Zn–N_O", "note": "+1 is never the stable charge. Its own record has further notes. HSE06's, DD-r²SCAN's and HISS's rest on an extended curve."}, {"member": "Cu_Zn–Mg_Zn", "note": "Its own record has further notes. HSE06's, DD-r²SCAN's, HISS's and r²SCAN's rest on an extended curve."}, {"member": "Ag_Zn–Mg_Zn", "note": "HSE06's rests on an extended curve."}]}, {"quantity": "the classical barrier to capturing a hole, in eV, where the level is in the gap and the curves give one under 2.5", "methods_and_checks": ["DFT, in supercells of 120 to 224 sites, with the screened hybrid HSE06, r²SCAN with 1/ε∞ of exact exchange (DD-r²SCAN), the middle-range hybrid HISS and plain r²SCAN. Each has its own band edges and its own curves, along the line between the two charges' minima. A small v is a vacancy. These missed their lab check: half of 16 in HSE06 were 0.12 to 2.3 eV where the measured activation energy is under 0.09, so a high one doesn't show that the real capture is slow."], "members": [{"member": "Mg_Zn–v_O", "note": "+1 is never the stable charge. Its own record has further notes. HSE06's and r²SCAN's rest on an extended curve.", "r²SCAN": 0.04}, {"member": "Mg_Zn–v_Zn", "note": "Its own record has further notes. DD-r²SCAN's rests on an extended curve.", "DD-r²SCAN": 0.0, "HISS": 0.0}, {"member": "Mg_Zn–N_O", "note": "+1 is never the stable charge. Its own record has further notes. HSE06's and DD-r²SCAN's rest on an extended curve.", "DD-r²SCAN": 0.0, "HISS": 0.01}, {"member": "Cu_Zn–Mg_Zn", "note": "Its own record has further notes. DD-r²SCAN's and r²SCAN's rest on an extended curve.", "DD-r²SCAN": 0.01, "r²SCAN": 0.08}, {"member": "Ag_Zn–Mg_Zn"}]}]}